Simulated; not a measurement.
{"material": "amorphous Ta₈₅Ti₁₅ oxide", "family": "optical oxide films and glasses", "design": {"base": "Ta", "second": "Ti", "second_percent": 15, "third": null, "third_percent": 0, "fourth": null, "fourth_percent": 0}, "nominal_atomic_percent": {"O": 70.8, "Ta": 24.82, "Ti": 4.38}, "method": "One cell of this glass, which learned potentials quenched from the melt and DFT then relaxed. One cell's values scatter about the glass's. Springs kept the hot anions from pairing. So fast a quench leaves more disorder than a real glass has, and the composition may really crystallise or unmix. VASP then calculated the cells in r²SCAN+rVV10 at one k-point, without spin. A cell counts as relaxed if no force is over 0.15 eV/Å. A learned potential proposes how the ions follow a strain or a field, and directions in which it slides are pinned. That can leave one cell's modulus a fifth too high. The moduli are Voigt's averages, an upper bound. Neighbours are counted within 1.32 times the cation's usual distance to its three nearest anions, and their means are over the cations. The mean bond length averages each kind of bond's median. The formation energy is from the elements' crystals and molecules, whose runs had their own cutoff and k-meshes, with no correction. The electrons' responses are plain r²SCAN's. The spectrum is of independent electrons on a finer mesh, with the empty bands raised by HSE06's shift. Tauc's line is fitted where α is 30,000 to 200,000 per cm, and no gap is given where it ends well below the cells' lowest transitions. The index is at 633 nm, from ε∞ in a finite field, with that spectrum's dispersion.", "check_against_measurements": {"summary": "Against measurements on dense films and bulk glasses of oxides and oxynitrides, this method's mean error, and its root-mean-square error in a change, were: density 1% low and 5% (45 cases); Young's modulus 18% low and 21% (29 cases); index 1% high and 3% (34 cases); dielectric constant κ 3% low and 37% (76 cases); Tauc gap 13% low and 23% (31 cases, and 1 with no value). Over amorphous materials of all sorts, they were 1% high and 2% for 50 bond lengths, and 1% high and 13% for 53 coordination numbers. No formation energy or thermal conductivity was compared.", "properties": {"density": {"bar": "met", "least_change_taken_as_resolved": "12%"}, "Young's modulus": {"bar": "missed, with an error in a change of 21% (23% among films), against a bar of 11% and 64% for predicting no change", "least_change_taken_as_resolved": "26%"}, "refractive index": {"bar": "missed, with an error in a change of 4.1% among films, against a bar of 3.5% and 19% for predicting no change", "least_change_taken_as_resolved": "7%"}, "dielectric constant κ": {"bar": "missed, with an error in a change of 37% (45% among films), against a bar of 15% and 90% for predicting no change", "least_change_taken_as_resolved": "57%"}, "Tauc gap": {"bar": "missed, with an error in a change of 23%, against a bar of 9% and 39% for predicting no change", "least_change_taken_as_resolved": "26%"}, "mean bond length": {"bar": "missed, with an error in a change of 2.7% among films, against a bar of 2% and 22% for predicting no change", "least_change_taken_as_resolved": "4%"}, "mean coordination number": {"bar": "missed, with an error in a change of 13% (15% among films), against a bar of 10% and 69% for predicting no change", "least_change_taken_as_resolved": "17%"}}}, "atoms_in_the_cell": {"O": 73, "Ta": 26, "Ti": 4}, "density_g_per_cm3": 7.094, "youngs_modulus_gpa": 94.595, "mean_coordination": 5.7, "mean_bond_length_angstrom": 1.958, "formation_energy_ev_per_atom": -3.06, "bulk_modulus_gpa": 73.418, "shear_modulus_gpa": 36.8, "failures": [], "structure_from_the_learned_potential": {"cubic_cell_side_angstrom": 11.29, "positions_angstrom": {"O": [[7.18, 11.072, 9.156], [7.859, 5.908, 1.124], [2.627, 10.477, 4.925], [4.057, 6.124, 4.509], [0.289, 9.892, 5.757], [7.797, 0.661, 2.658], [3.435, 8.079, 2.634], [9.569, 3.52, 7.349], [1.613, 6.367, 1.535], [2.676, 4.165, 3.062], [9.244, 4.277, 4.737], [1.783, 10.38, 10.601], [1.208, 7.696, 9.742], [4.348, 0.196, 9.929], [9.912, 6.463, 8.972], [5.08, 9.733, 7.222], [8.656, 2.112, 0.554], [5.614, 6.168, 7.272], [3.939, 4.072, 7.327], [9.206, 8.612, 5.716], [0.555, 0.607, 8.503], [5.123, 10.234, 1.018], [1.14, 3.065, 7.833], [0.154, 3.71, 2.942], [6.234, 5.482, 3.028], [10.576, 6.351, 5.74], [4.165, 5.659, 1.364], [3.259, 2.327, 1.235], [0.331, 8.769, 3.566], [6.094, 10.147, 3.669], [10.581, 11.266, 10.742], [3.213, 0.915, 7.468], [5.941, 1.303, 0.204], [5.782, 7.674, 1.03], [4.632, 3.423, 9.839], [6.819, 3.602, 7.866], [10.304, 10.85, 1.787], [5.96, 7.815, 3.632], [1.652, 1.355, 3.706], [10.529, 6.352, 0.534], [1.134, 4.222, 5.472], [1.826, 5.853, 7.828], [2.458, 1.773, 10.053], [10.55, 0.166, 4.238], [10.854, 3.171, 9.937], [0.141, 8.589, 0.805], [8.103, 3.545, 2.603], [6.279, 8.027, 5.928], [0.509, 1.934, 1.027], [10.18, 1.151, 6.608], [8.432, 8.96, 2.842], [8.311, 5.677, 6.855], [7.885, 6.724, 4.424], [1.059, 6.426, 3.921], [7.84, 10.458, 0.16], [5.845, 5.719, 10.047], [2.156, 7.808, 6.006], [5.809, 1.976, 3.127], [7.56, 2.015, 5.453], [6.482, 4.504, 5.356], [7.709, 7.984, 8.077], [1.65, 10.574, 2.13], [10.042, 6.097, 2.991], [9.584, 8.921, 10.146], [7.983, 10.682, 5.171], [2.474, 9.807, 7.845], [5.064, 0.553, 5.471], [5.755, 8.918, 9.736], [11.285, 7.991, 7.366], [9.355, 1.327, 9.275], [3.874, 7.601, 8.399], [6.081, 3.81, 0.853], [9.493, 10.262, 7.805]], "Ta": [[5.966, 5.765, 0.66], [6.57, 0.765, 4.362], [5.939, 10.575, 10.579], [1.695, 2.633, 2.418], [0.975, 10.708, 3.906], [5.387, 4.58, 8.431], [2.039, 7.776, 8.021], [5.873, 6.248, 4.967], [8.989, 10.686, 9.531], [4.132, 1.999, 10.893], [5.747, 8.093, 7.936], [10.736, 2.28, 8.122], [10.726, 7.45, 10.365], [3.02, 6.006, 2.793], [0.426, 7.898, 5.384], [2.207, 0.124, 9.078], [8.147, 5.395, 2.923], [10.327, 1.865, 11.119], [9.824, 10.758, 5.923], [5.065, 8.843, 2.309], [6.987, 2.338, 1.607], [9.27, 7.149, 7.296], [3.744, 10.819, 6.417], [7.534, 8.772, 4.5], [11.057, 4.885, 4.378], [8.023, 3.734, 6.222]], "Ti": [[0.563, 10.33, 0.701], [0.114, 7.139, 2.087], [8.614, 10.513, 1.855], [2.126, 4.306, 7.036]]}}, "structure_relaxed_by_dft": {"cubic_cell_side_angstrom": 11.238, "positions_angstrom": {"O": [[7.14, 11.015, 9.103], [7.874, 5.853, 1.104], [2.494, 10.443, 4.85], [4.036, 6.091, 4.481], [0.221, 9.84, 5.642], [7.842, 0.6, 2.665], [3.411, 7.987, 2.594], [9.511, 3.53, 7.327], [1.61, 6.279, 1.489], [2.714, 4.109, 3.051], [9.233, 4.231, 4.69], [1.871, 10.349, 10.59], [1.176, 7.684, 9.688], [4.358, 0.26, 9.833], [9.899, 6.414, 8.883], [4.942, 9.663, 7.144], [8.712, 2.071, 0.685], [5.604, 6.165, 7.13], [3.917, 4.106, 7.267], [9.126, 8.59, 5.668], [0.498, 0.677, 8.794], [4.953, 10.226, 0.975], [1.149, 3.028, 7.814], [0.171, 3.721, 2.811], [6.187, 5.515, 2.912], [10.553, 6.313, 5.667], [4.147, 5.615, 1.277], [3.314, 2.28, 1.259], [0.286, 8.664, 3.505], [6.038, 10.121, 3.612], [10.315, 11.072, 11.02], [3.042, 0.933, 7.363], [5.986, 1.276, 0.172], [5.776, 7.672, 1.006], [4.646, 3.462, 9.761], [6.773, 3.602, 7.782], [10.636, 10.796, 2.159], [5.909, 7.809, 3.599], [1.515, 1.324, 3.66], [10.475, 6.273, 0.532], [1.129, 4.125, 5.421], [1.748, 5.829, 7.742], [2.513, 1.857, 10.013], [10.335, 0.302, 4.371], [10.746, 3.217, 9.933], [0.141, 8.54, 0.787], [8.014, 3.511, 2.642], [6.274, 8.062, 5.875], [0.625, 1.793, 0.958], [10.146, 1.098, 6.749], [8.458, 9.112, 2.786], [8.269, 5.668, 6.758], [7.857, 6.746, 4.352], [1.117, 6.361, 3.891], [7.755, 10.393, 0.214], [5.861, 5.749, 9.961], [2.207, 7.813, 5.964], [5.775, 1.903, 3.081], [7.521, 1.994, 5.433], [6.514, 4.513, 5.206], [7.663, 7.948, 8.023], [1.838, 10.412, 2.166], [10.002, 6.073, 2.973], [9.416, 8.786, 10.168], [7.843, 10.618, 5.247], [2.394, 9.774, 7.841], [4.984, 0.544, 5.453], [5.703, 8.877, 9.673], [0.007, 7.972, 7.28], [9.333, 1.276, 9.337], [3.853, 7.51, 8.364], [6.059, 3.762, 0.805], [9.492, 10.131, 7.854]], "Ta": [[5.967, 5.758, 0.657], [6.5, 0.727, 4.382], [5.9, 10.523, 10.544], [1.707, 2.599, 2.375], [0.745, 10.684, 3.792], [5.369, 4.614, 8.376], [2.022, 7.757, 7.982], [5.836, 6.265, 4.94], [8.912, 10.58, 9.562], [4.194, 2.045, 10.853], [5.695, 8.08, 7.866], [10.675, 2.317, 8.143], [10.648, 7.388, 10.327], [3.025, 5.952, 2.747], [0.476, 7.839, 5.317], [2.236, 0.194, 9.079], [8.108, 5.371, 2.923], [10.313, 1.826, 11.076], [9.716, 10.687, 5.969], [4.997, 8.838, 2.26], [6.965, 2.308, 1.615], [9.228, 7.134, 7.233], [3.583, 10.754, 6.329], [7.487, 8.77, 4.427], [11.032, 4.833, 4.322], [7.982, 3.719, 6.174]], "Ti": [[0.729, 10.265, 0.78], [0.127, 7.085, 2.056], [8.818, 10.588, 1.788], [2.106, 4.277, 6.992]]}}, "run_times": ["melt and quench on the learned potential PET-MAD-S 1.6 (with VASP's single points, to correct its pressure), 6 runs (96 to 103 atoms): 4,967 to 9,710 s each on 4 vCPUs (AMD EPYC, Intel Xeon).", "r²SCAN+rVV10 relaxation in VASP, 6 runs (96 to 103 atoms): 467 to 3,101 s each on 16 vCPUs (AMD EPYC, Intel Xeon).", "r²SCAN response to a field in VASP, 4 runs (96 to 103 atoms): 2,566 to 3,704 s each on 16 vCPUs (AMD EPYC).", "r²SCAN+rVV10 force constants in VASP, 4 runs (96 to 103 atoms): 772 to 1,025 s each on 16 vCPUs (AMD EPYC, Intel Xeon).", "r²SCAN+rVV10 elastic constants in VASP, 6 runs (96 to 103 atoms): 1,279 to 1,786 s each on 16 vCPUs (AMD EPYC, Intel Xeon).", "HSE06 levels in VASP, 4 runs (96 to 103 atoms): 296 to 345 s each on 16 vCPUs (AMD EPYC, Intel Xeon).", "r²SCAN optical spectrum in VASP, 4 runs (96 to 103 atoms): 771 to 1,190 s each on 16 vCPUs (AMD EPYC, Intel Xeon)."]}